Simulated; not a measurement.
{"formula": "Rb3LiPu2S6", "space_group": "C2/m", "property": "band gap", "method": {"name": "HSE06, without phonons or spin–orbit coupling", "program": "dft", "known_error": "We have no test on such magnets, and in our tests on four magnetic dioxides of actinides HSE06 missed the measured gap by 0.3 eV on average."}, "notes": ["The least direct gap is taken within one spin.", "Spin–orbit coupling, which is left out, splits a partly filled f shell, and may change this gap markedly.", "Coordinates of k are in the reciprocal axes of the conventional cell.", "The remaining notes are on the crystal's structure and ground state.", "A partly filled 5f shell has several states in r²SCAN, and a calculation can end in one that is up to 0.1 eV per atom above the lowest, with another gap and another ranking of the magnetic orders.", "r²SCAN puts the filled 5f levels of plutonium too high and the empty ones too low, so the real gap may be much wider than r²SCAN's.", "r²SCAN+rVV10 can choose the wrong magnetic order, or give one to a crystal that really has none."], "caution": "The crystal's structure or ground state is in some doubt; see the notes after the results.", "structure": {"cell": {"a": 6.961, "b": 12.272, "c": 7.889, "beta": 107.33}, "sites": [["Rb", "2a", 0, 0, 0], ["Rb", "4g", 0, 0.343, 0], ["Li", "2d", 0, 0.5, 0.5], ["Pu", "4h", 0, 0.1669, 0.5], ["S", "4i", 0.2164, 0, 0.6861], ["S", "8j", 0.239, 0.3241, 0.6938]], "relaxed_in": "r²SCAN+rVV10", "starting_structure": "a calculated one from the Alexandria database"}, "values": {"band_gap_eV": 1.65, "gap_type": "indirect", "valence_top_at": "zone-boundary point k = (0, 1, 0)", "conduction_bottom_at": "Γ", "least_direct_gap_eV": 1.77, "least_direct_gap_at": "zone-boundary point k = (0, 1, 0)", "band_gap_with_spin_orbit_eV": null}, "ground_state": {"method": "r²SCAN+rVV10", "program": "dft", "energy_above_hull_meV_per_atom": 17, "band_gap_eV": 0.59, "band_gap_with_spin_orbit_eV": 0.49, "magnetic_order": "ferromagnetic", "kind_of_order_is_decided_in_this_method": false}, "notes_on_the_results": {"notes": ["Both edges belong to the majority spin.", "HSE06 with spin–orbit coupling isn't set up here for magnets. The change that the coupling makes in r²SCAN+rVV10 would leave a gap of 1.55 eV, but what it does to this partly filled shell there needn't hold in HSE06.", "The remaining notes are on the crystal's structure and ground state.", "The ground state's moments on plutonium are the spins alone, without the orbital moments that spin–orbit coupling brings. The real moments on plutonium, and their order, may be quite different, or they may vanish.", "The magnetic order is undecided, since the lowest states are too close to rank with confidence."]}, "run_times": {"this_property": ["HSE06 single point with band energies, 2 runs (12 atoms, 3×3×3 k-mesh, bands at 5 k-points, spin-polarised): 5.5 to 9.0 min each on 16 vCPUs (Intel Xeon).", "PBEsol+U single point, 2 runs (12 atoms, 12 k-points, spin-polarised): 15 s to 2.5 min each on 4 vCPUs (Intel Xeon).", "PBEsol+U search for the lowest filling of the orbitals (12 atoms, 12 k-points, spin-polarised, light settings): 8.1 min on 4 vCPUs (Intel Xeon).", "Together these used 4.6 vCPU-hours."]}}